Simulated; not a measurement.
{"property": "core-level binding energies and their shifts (XPS)", "surface": "α-cristobalite SiO₂(101) with 4.9 single silanols per nm²", "species": "What this step leaves on the surface.", "step": "Oxidant's insertion, on α-cristobalite SiO₂(101) with 4.9 single silanols per nm²: first SiHMe(OEt)₂ binds at O–H and loses OEt as EtOH; and in this step O₃ enters the grafted atom's bond to H", "equation": "O–SiHMe(OEt)* + O₃ → O–SiMe(OEt)(OOOH)*", "notation": "A star marks what is bound to the surface. The atoms before a grafted atom count the surface's hydrogens that its ligands have taken, and it may be bonded to more. Me is methyl and OEt is ethoxo.", "molecules": ["SiHMe(OEt)₂, diethoxy(methyl)silane (DEMS)", "O₃, ozone"], "structure_from": "r²SCAN+rVV10 in our DFT code relaxed it, after a search with a learned potential. In that functional the step's energy is -4.03 eV, where a negative one is downhill. That doesn't show that the step occurs, and the product may have lower forms.", "series": ["Core levels after a step on α-cristobalite SiO₂(101) with 4.9 single silanols per nm²: first SiHMe(OEt)₂ binds at O–H and loses OEt as EtOH; and in this step O₃ enters the grafted atom's bond to L, changing which ligand L reacts"], "slab": "The slab was cut from the bulk crystal, with two sheets of tetrahedra. Its lowest layers are held at the bulk's places, and their cut bonds are capped with H. Its top was annealed with the learned potential PET-MAD-S 1.6, and r²SCAN+rVV10 then chose among several forms. Here its cell has 68 O, 33 Si, 24 H and 3 C in all, on 1.63 nm², which makes 0.61 of the added species per nm².", "definition": "A binding energy is the energy that takes one electron out of that atom's core shell, with the other electrons relaxed and the nuclei held, as in the main line of an X-ray photoelectron spectrum (XPS). It counts from the clean face's vacuum level, with the substrate's own lines held where they are on the clean face, as spectra are aligned in practice. A measured spectrum counts from the sample's Fermi level, and so lies several eV lower, so it's the distances between the lines here, the substrate's included, that compare with one. A shift is this line less the other, so that a positive one is a higher binding energy. Its initial-state part is the change in the depth of the shell's Kohn–Sham level without a hole, and its final-state part is the rest, which is negative where the hole is better screened. Satellites, multiplets and vibrations are left out.", "method": "Plane-wave PAW DFT in VASP 6.6.1, in r²SCAN, HSE06 and PBEsol, all on that one structure, with a cutoff of 450 eV, real-space projectors, Gaussian smearing of 0.05 eV, the Γ point, and the Coulomb kernel cut off across the vacuum. The PAW files are O, Si_GW, H and C. Each energy is the difference of two self-consistent total energies, with and without the hole (ΔSCF). The hole is spherical and has no spin, and the rest of the core is frozen. The runs have no spin. The electron leaves the slab. Our own classical correction turns the thin slab, with a hole in every cell, into a thick solid with one hole. It treats the hole as a charge in a layered dielectric (after Komsa and Pasquarello, Phys. Rev. Lett. 110, 095505, 2013), whose permittivity is the slab's own answer to a field in r²SCAN. With a hole the bands' fillings are held, with few or no empty bands, so VASP's warnings of too few bands and of their order are expected. The energy is minimised until a step gains under 3 meV, or for at most 16 steps (twice, if those still gain over 30), in PBEsol from the ground state's orbitals, and then in each other functional from the last one's. That aims at the state which grows out of the ground state, though where the hole pulls an empty level down, electrons can drift into it. Charges are Bader's, from critic2, and count the hole's own. They're only a rough guide to a shift, since a hole makes its atom's basin swell, and the border between two atoms of one element moves easily. So a species' gain of Bader electrons overstates what the hole draws from the slab, most of all where its atom is bonded to the surface. A bond here is a distance within about 0.4 Å of the sum of two covalent radii. For H that is 0.3 Å, so a line's fragment may be named without an H that bridges to the surface.", "scale": "The calculation gives only differences, so each functional is made to match one measured line of each element, which no shift depends on: Si 2p3/2 at 107.1 eV in SiH4 gas (our estimate from the 107.3 eV that Ozaki et al., 2016 give for Si 2p, which we take for the doublet's centre); O 1s at 539.9 eV in H2O gas (as given by Ozaki et al., 2016); C 1s at 290.84 eV in CH4 gas (as given by Wang and Chong, 2025).", "known_errors": "Our lab check was on OH, water and small molecules on oxides, half of them on TiO₂. r²SCAN missed 14 measured shifts between two lines of one element in one sample by 0.30 eV on average, or 11% of their mean size (HSE06 by 0.31 eV and PBEsol by 0.29 eV), and by 1.1 at most, and had the right sign in 14 of the 14 of 0.2 eV or more. It missed 4 distances between lines of unlike elements by 0.34 eV on average, or 0.16% (HSE06 by 0.26 eV and PBEsol by 0.53 eV), and by 0.5 at most. That met our own marks. It had no case like this one, with such a species on this sort of substrate, so these values' errors may be larger. On the molecules by which we chose the PAW files, r²SCAN's shifts differed on average from those of all-electron PySCF, whose whole core relaxes, by 0.18 eV for Si (7%; 6 molecules; 0.11 eV in the final-state part alone), 0.03 eV for O (2%; 8 molecules; 0.05 eV in the final-state part alone) and 0.05 eV for C (1%; 10 molecules; 0.03 eV in the final-state part alone). In tests on a few insulators and semiconductors, a line moved by 0.03 eV on average and 0.16 at most with the holes twice as far apart, at the same coverage (21 holes, in PBEsol); by 0.03 eV on average and 0.10 at most with a thicker slab (9 holes, in PBEsol); by 0.01 eV on average and 0.08 at most with a finer k-mesh (15 holes, in PBEsol); by 0.03 eV on average and 0.13 at most with a cutoff of 600 eV and exact projectors (9 holes, in r²SCAN). Between our thin slabs of one compound, the distance of the substrate's own lines from each other varies by up to about 0.4 eV (0.7 in SrTiO₃). No shift of a surface species from a free molecule was checked against measurements, and such a one also has the error of the face's vacuum level. The lines are for this coverage, and include the field of the species in the other cells. In three PBEsol tests outside metals, a quarter of the coverage moved a line by 0.14 to 0.37 eV, or 14 to 27% of the species' change to the vacuum level. A line also depends on its structure: bonds 0.02 Å shorter moved one molecule's Hf 4f by 0.22 eV.", "substrate": {"about": "Its own lines are of a hole on one atom near the clean slab's middle, which is only 4 Å under its outermost atoms, moved by their initial-state shifts to the mean of that element's atoms there.", "binding_energy_eV": {"Si 2p3/2": {"r²SCAN": 108.64, "HSE06": 108.69, "PBEsol": 108.4}, "O 1s": {"r²SCAN": 537.97, "HSE06": 537.95, "PBEsol": 537.94}}, "electronic_permittivity_in_the_slab's_middle_in_r²SCAN": 2.2, "change_of_the_vacuum_level_from_the_clean_face's_in_r²SCAN_eV": -0.43}, "lines": [{"line": "Si 2p3/2", "atom": "Si1", "which_is": "Si in C3H9O4Si, bonded to 2 O and C, and to O of the surface", "atoms_like_it_with_itself": 1, "bond_lengths_ang": {"O": [1.64, 1.68], "C": [1.83], "surface O": [1.61]}, "height_over_the_clean_face's_outermost_heavy_atom_ang": 1.2, "binding_energy_eV": {"r²SCAN": 108.14, "HSE06": 108.22, "PBEsol": 107.96}, "shifts": [{"from": "the substrate's own line", "eV": {"r²SCAN": -0.51, "HSE06": -0.47, "PBEsol": -0.44}, "initial-state_part_in_r²SCAN_eV": -0.38, "final-state_part_in_r²SCAN_eV": -0.13}, {"from": "free SiHMe(OEt)2's Si bonded to H, 2 O and C", "eV": {"r²SCAN": 1.17, "HSE06": 1.22, "PBEsol": 1.07}, "initial-state_part_in_r²SCAN_eV": 1.78, "final-state_part_in_r²SCAN_eV": -0.61}], "in_r²SCAN": {"bader_charge_without_and_with_the_hole_e": [3.09, 2.96], "species'_gain_of_bader_electrons_with_the_hole": 0.22, "correction_for_the_hole's_images_already_included_eV": 2.2}}, {"line": "O 1s", "atom": "O2", "which_is": "O in C3H9O4Si, bonded to H and O", "atoms_like_it_with_itself": 1, "bond_lengths_ang": {"H": [0.99], "O": [1.4]}, "hydrogen_bonds": ["donated to O, 1.80 Å from the H"], "height_over_the_clean_face's_outermost_heavy_atom_ang": 1.1, "doubt": "Its energy was slow to settle, probably as electrons drifted into a level that the hole pulls down. So every functional's value may include some or all of that transfer, and a measured line may be split, or lie higher. ", "binding_energy_eV": {"r²SCAN": 539.69, "HSE06": 539.78, "PBEsol": 539.62}, "shifts": [{"from": "the substrate's own line", "eV": {"r²SCAN": 1.71, "HSE06": 1.83, "PBEsol": 1.68}, "initial-state_part_in_r²SCAN_eV": 1.68, "final-state_part_in_r²SCAN_eV": 0.03}, {"from": "free O3's O bonded to O", "eV": {"r²SCAN": -2.06, "HSE06": -1.97, "PBEsol": -2.15}, "initial-state_part_in_r²SCAN_eV": -0.9, "final-state_part_in_r²SCAN_eV": -1.16}], "in_r²SCAN": {"bader_charge_without_and_with_the_hole_e": [-0.62, -0.37], "species'_gain_of_bader_electrons_with_the_hole": 0.12, "correction_for_the_hole's_images_already_included_eV": 2.18}}, {"line": "C 1s", "atom": "C3", "which_is": "C in C3H9O4Si, bonded to 2 H, O and C", "atoms_like_it_with_itself": 1, "bond_lengths_ang": {"H": [1.09, 1.09], "O": [1.45], "C": [1.51]}, "height_over_the_clean_face's_outermost_heavy_atom_ang": 2.4, "binding_energy_eV": {"r²SCAN": 292.42, "HSE06": 292.48, "PBEsol": 292.37}, "shifts": [{"from": "free SiHMe(OEt)2's C bonded to 2 H, O and C", "eV": {"r²SCAN": 0.25, "HSE06": 0.28, "PBEsol": 0.21}, "initial-state_part_in_r²SCAN_eV": 0.81, "final-state_part_in_r²SCAN_eV": -0.56}], "in_r²SCAN": {"bader_charge_without_and_with_the_hole_e": [0.51, -0.57], "species'_gain_of_bader_electrons_with_the_hole": 0.08, "correction_for_the_hole's_images_already_included_eV": 2.29}}, {"line": "O 1s", "atom": "O4", "which_is": "O in C3H9O4Si, bonded to C and Si", "atoms_like_it_with_itself": 1, "bond_lengths_ang": {"C": [1.45], "Si": [1.64]}, "hydrogen_bonds": ["accepted from O, 1.72 Å from the H"], "height_over_the_clean_face's_outermost_heavy_atom_ang": 1.3, "binding_energy_eV": {"r²SCAN": 538.25, "HSE06": 538.24, "PBEsol": 538.32}, "shifts": [{"from": "the substrate's own line", "eV": {"r²SCAN": 0.27, "HSE06": 0.29, "PBEsol": 0.38}, "initial-state_part_in_r²SCAN_eV": 0.41, "final-state_part_in_r²SCAN_eV": -0.14}, {"from": "free SiHMe(OEt)2's O bonded to C and Si", "eV": {"r²SCAN": 0.63, "HSE06": 0.65, "PBEsol": 0.6}, "initial-state_part_in_r²SCAN_eV": 1.4, "final-state_part_in_r²SCAN_eV": -0.77}], "in_r²SCAN": {"bader_charge_without_and_with_the_hole_e": [-1.38, -0.79], "species'_gain_of_bader_electrons_with_the_hole": 0.11, "correction_for_the_hole's_images_already_included_eV": 2.22}}, {"line": "O 1s", "atom": "O5", "which_is": "O in C3H9O4Si, bonded to O and Si", "atoms_like_it_with_itself": 1, "bond_lengths_ang": {"O": [1.48], "Si": [1.68]}, "hydrogen_bonds": ["accepted from O, 1.76 Å from the H"], "height_over_the_clean_face's_outermost_heavy_atom_ang": 1.4, "doubt": "Its energy was slow to settle, probably as electrons drifted into a level that the hole pulls down. So every functional's value may include some or all of that transfer, and a measured line may be split, or lie higher. ", "binding_energy_eV": {"r²SCAN": 538.78, "HSE06": 538.91, "PBEsol": 538.76}, "shifts": [{"from": "the substrate's own line", "eV": {"r²SCAN": 0.81, "HSE06": 0.96, "PBEsol": 0.82}, "initial-state_part_in_r²SCAN_eV": 1.41, "final-state_part_in_r²SCAN_eV": -0.6}, {"from": "free O3's O bonded to O", "eV": {"r²SCAN": -2.97, "HSE06": -2.84, "PBEsol": -3.01}, "initial-state_part_in_r²SCAN_eV": -1.18, "final-state_part_in_r²SCAN_eV": -1.79}], "in_r²SCAN": {"bader_charge_without_and_with_the_hole_e": [-0.88, -0.51], "species'_gain_of_bader_electrons_with_the_hole": 0.13, "correction_for_the_hole's_images_already_included_eV": 2.2}}, {"line": "O 1s", "atom": "O6", "which_is": "O in C3H9O4Si, bonded to 2 O", "atoms_like_it_with_itself": 1, "bond_lengths_ang": {"O": [1.4, 1.48]}, "height_over_the_clean_face's_outermost_heavy_atom_ang": 2.1, "doubt": "Its energy was slow to settle, probably as electrons drifted into a level that the hole pulls down. So every functional's value may include some or all of that transfer, and a measured line may be split, or lie higher. ", "binding_energy_eV": {"r²SCAN": 541.1, "HSE06": 541.33, "PBEsol": 541.09}, "shifts": [{"from": "the substrate's own line", "eV": {"r²SCAN": 3.12, "HSE06": 3.38, "PBEsol": 3.15}, "initial-state_part_in_r²SCAN_eV": 3.41, "final-state_part_in_r²SCAN_eV": -0.29}, {"from": "free O3's O bonded to 2 O", "eV": {"r²SCAN": -6.2, "HSE06": -6.19, "PBEsol": -6.16}, "initial-state_part_in_r²SCAN_eV": -4.18, "final-state_part_in_r²SCAN_eV": -2.02}], "in_r²SCAN": {"bader_charge_without_and_with_the_hole_e": [-0.04, 0.04], "species'_gain_of_bader_electrons_with_the_hole": 0.18, "correction_for_the_hole's_images_already_included_eV": 2.2}}, {"line": "C 1s", "atom": "C7", "which_is": "C in C3H9O4Si, bonded to 3 H and Si", "atoms_like_it_with_itself": 1, "bond_lengths_ang": {"H": [1.09, 1.09, 1.09], "Si": [1.83]}, "height_over_the_clean_face's_outermost_heavy_atom_ang": 2.4, "binding_energy_eV": {"r²SCAN": 290.41, "HSE06": 290.46, "PBEsol": 290.42}, "shifts": [{"from": "free SiHMe(OEt)2's C bonded to 3 H and Si", "eV": {"r²SCAN": 0.39, "HSE06": 0.42, "PBEsol": 0.34}, "initial-state_part_in_r²SCAN_eV": 0.9, "final-state_part_in_r²SCAN_eV": -0.51}], "in_r²SCAN": {"bader_charge_without_and_with_the_hole_e": [-0.78, -1.41], "species'_gain_of_bader_electrons_with_the_hole": 0.09, "correction_for_the_hole's_images_already_included_eV": 2.3}}, {"line": "C 1s", "atom": "C8", "which_is": "C in C3H9O4Si, bonded to 3 H and C", "atoms_like_it_with_itself": 1, "bond_lengths_ang": {"H": [1.09, 1.09, 1.09], "C": [1.51]}, "height_over_the_clean_face's_outermost_heavy_atom_ang": 1.9, "binding_energy_eV": {"r²SCAN": 290.53, "HSE06": 290.55, "PBEsol": 290.5}, "shifts": [{"from": "free SiHMe(OEt)2's C bonded to 3 H and C", "eV": {"r²SCAN": -0.11, "HSE06": -0.09, "PBEsol": -0.15}, "initial-state_part_in_r²SCAN_eV": 0.55, "final-state_part_in_r²SCAN_eV": -0.66}], "in_r²SCAN": {"bader_charge_without_and_with_the_hole_e": [0.01, -1.08], "species'_gain_of_bader_electrons_with_the_hole": 0.06, "correction_for_the_hole's_images_already_included_eV": 2.26}}, {"line": "O 1s", "atom": "O9", "which_is": "surface O bonded to Si, and to Si of the species", "atoms_like_it_with_itself": 1, "bond_lengths_ang": {"Si": [1.61], "species Si": [1.61]}, "height_over_the_clean_face's_outermost_heavy_atom_ang": -0.3, "binding_energy_eV": {"r²SCAN": 538.08, "HSE06": 538.05, "PBEsol": 538.05}, "shifts": [{"from": "the substrate's own line", "eV": {"r²SCAN": 0.1, "HSE06": 0.09, "PBEsol": 0.11}, "initial-state_part_in_r²SCAN_eV": 0.13, "final-state_part_in_r²SCAN_eV": -0.03}], "in_r²SCAN": {"bader_charge_without_and_with_the_hole_e": [-1.63, -0.91], "correction_for_the_hole's_images_already_included_eV": 2.08}}], "agreement_of_the_functionals": {"shifts_whose_sign_they_agree_on": 12, "shifts_whose_sign_they_disagree_on": 0, "other_shifts_within_0.1_eV_of_zero_in_one_or_more": 2, "their_mean_span": "0.11 eV, or 8% of the shifts' mean size"}, "clean_face's_top_atoms'_binding_energies_in_r²SCAN_eV": ["O bonded to H and Si, 0.3 Å deep: 538.52", "Si bonded to 4 O, 1.4 Å deep: 108.74", "O bonded to 2 Si, 1.3 Å deep: 538.13", "Si bonded to 4 O, 1.8 Å deep: 108.64", "O bonded to 2 Si, 1.9 Å deep: 538.04", "Si bonded to 4 O, 2.3 Å deep: 108.73", "O bonded to 2 Si, 2.9 Å deep: 537.98", "Si bonded to 4 O, 2.9 Å deep: 108.63"], "structure": {"about": "In Å, with z along the outward normal. The atoms with lines are numbered, and the rest of the species and the slab's nearest atoms follow.", "cell_ang": [[12.857, 0.0, 0.0], [-2.052, 12.692, 0.0], [0.0, 0.0, 22.0]], "atoms": ["Si1 0.00 0.00 0.00", "O2 0.93 -3.07 -0.15", "C3 1.39 2.07 1.14", "O4 0.49 1.56 0.12", "O5 1.44 -0.83 0.21", "O6 1.27 -2.16 0.85", "C7 -1.27 -0.53 1.20", "C8 2.04 3.34 0.64", "O9 -0.53 -0.13 -1.52", "H 1.81 -3.26 -0.55", "H -0.93 -0.42 2.23", "H -1.53 -1.58 1.04", "H -2.18 0.06 1.07", "H 2.74 3.71 1.39", "H 1.30 4.12 0.45", "H 2.59 3.15 -0.28", "H 2.15 1.31 1.34", "H 0.81 2.25 2.04", "Si -0.54 -0.72 -3.02", "H -0.29 2.82 -0.76", "H 2.79 -0.22 -0.74", "O 3.35 -3.30 -1.47", "H 4.23 -3.10 -1.12", "O 0.05 0.39 -4.03", "O -2.04 -1.14 -3.43", "O 0.35 -2.07 -3.11", "O 3.44 0.42 -1.07", "O -0.82 3.53 -1.18", "O 1.70 -4.25 -3.26", "Si 3.24 -3.86 -3.00", "O 2.03 1.78 -2.92", "O 0.90 5.15 -2.52", "Si 3.42 1.02 -2.56", "O 4.64 2.08 -2.56", "O -0.82 -4.43 -2.55", "Si 0.22 -3.63 -3.50", "O -3.33 1.08 -3.13", "Si 0.87 1.79 -4.05", "Si -0.39 4.16 -2.60"]}, "run_times": ["the ground state of a slab in VASP, in PBEsol and then r²SCAN and then HSE06, with its answer to a field (128 atoms): 1,453 s on 16 vCPUs (AMD EPYC).", "a core hole of a slab in VASP, in PBEsol and then r²SCAN and then HSE06, 9 runs (128 atoms): 671 to 1,355 s each on 16 vCPUs (AMD EPYC, Intel Xeon)."]}